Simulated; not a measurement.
{"formula": "K2MoBr4Cl2", "space_group": "C2/m", "property": "relaxed structure and formation energy", "method": {"name": "r²SCAN+U+rVV10 (U = 2.7 eV on Mo)", "program": "dft", "known_error": "On oxides and halides with a U in our tests, it missed measured formation enthalpies by 0.03 eV per atom and volumes by 2% on average. Its competing phases and elements may have used any of our builds. Put on one zero, their energies agreed within 0.13 meV per atom in nine of ten, but about one magnetic run in fifty ended in another state."}, "notes": ["A learned potential took the relaxation's first steps, and DFT finished it. No distortion of lower symmetry was looked for, except any that an order of spins or orbitals brings, so the crystal may be unstable against one.", "The hull is built from a list of measured and predicted phases of these elements, in the same method. Most of those were relaxed by a learned potential and then loosely by DFT, which in a few left the potential's cell as it was.", "The energies of the metals with a U, and of O₂, F₂ and Cl₂, each have a shift that is fitted to measured formation enthalpies.", "The formation energy is relative to bcc K, Mo's fitted energy, solid Br₂ and Cl₂'s fitted energy.", "Our list of phases has no other structure of this formula, so none was compared.", "Its gap is called direct or indirect in the zone of the magnetic cell, which is twice as large as the crystal's primitive cell and folds its bands.", "r²SCAN+U+rVV10 can choose the wrong magnetic order, or give one to a crystal that really has none."], "caution": "Some of these results are doubtful; see the notes after them.", "values": {"formation_energy_eV_per_atom": -1.414, "energy_above_hull_meV_per_atom": 15, "band_gap_eV": 1.02, "gap_is_direct": false, "least_direct_gap_eV": 1.15, "density_g_per_cm3": 3.59, "volume_Å3_per_atom": 28.98, "magnetic_order": "antiferromagnetic", "kind_of_order_is_decided_in_this_method": true, "net_moment_μB_per_formula_unit": 0.0, "dimensions_of_bonding": 3, "is_polar": false, "nearest_neighbours_Å": {"Mo–Cl": 2.37, "Mo–Br": 2.57, "K–Cl": 3.19}, "neighbours": {"K": "3 Cl (1 at 3.19 and 2 at 3.67 Å) and 8 Br (4 at 3.45, 2 at 3.63 and 2 at 3.68 Å) [1 more Cl at 4.32 Å]", "Mo": "2 Cl at 2.37 Å and 4 Br at 2.57 Å [MoCl₂Br₄ octahedron]", "Br": "1 Mo at 2.57 Å and 4 K (2 at 3.45, 1 at 3.63 and 1 at 3.68 Å)", "Cl": "1 Mo at 2.37 Å and 3 K (1 at 3.19 and 2 at 3.67 Å)"}, "lowest_mixture_of_other_formulas": [{"formula": "K3MoCl6", "space_group": "P2_1/c", "share_of_atoms": 0.37, "formation_energy_eV_per_atom": -1.921, "structure_is_from": "the Materials Project"}, {"formula": "K2MoBr6", "space_group": "P4/mnc", "share_of_atoms": 0.333, "formation_energy_eV_per_atom": -1.295, "structure_is_from": "our own calculations"}, {"formula": "KBr3", "space_group": "Pnma", "share_of_atoms": 0.148, "formation_energy_eV_per_atom": -1.036, "structure_is_by_analogy": true}, {"formula": "MoBr3", "space_group": "R-3", "share_of_atoms": 0.148, "formation_energy_eV_per_atom": -0.895, "structure_is_by_analogy": true}], "energy_above_that_mixture_meV_per_atom": 15}, "structure": {"cell": {"a": 12.006, "b": 7.332, "c": 7.512, "beta": 127.92}, "sites": [["K", "4i", 0.2484, 0, 0.7237], ["Mo", "2a", 0, 0, 0], ["Br", "8j", 0.032, 0.2456, 0.7915], ["Cl", "4i", 0.2466, 0, 0.2967]], "relaxed_in": "r²SCAN+U+rVV10 (U = 2.7 eV on Mo)", "before_relaxation": {"source": "a calculated one from the Alexandria database", "space_group": "C2/m", "cell": {"a": 12.54, "b": 7.505, "c": 7.586, "beta": 126.99}, "sites": [["K", "4i", 0.2484, 0, 0.7322], ["Mo", "2a", 0, 0, 0], ["Br", "8j", 0.0312, 0.2413, 0.7943], ["Cl", "4i", 0.2345, 0, 0.2887]]}}, "notes_on_the_results": {"notes": ["Occupations of the d shells' natural orbitals, out of 1 for each spin, with U = 2.7 eV on Mo: Mo, majority 0.99 × 2, 0.47, 0.46, 0.31 and minority 0.40, 0.39, 0.19, 0.15, 0.14.", "The electrons with a U may settle in several states, and this is the lowest that a search found in this cell.", "The gap in r²SCAN+U+rVV10 may be too narrow, but a U on Mo or W can also open a gap in a crystal that is really a metal."]}, "run_times": {"relaxation_and_ground_state": ["The learned potential PET-MAD, first guess at the structure, which DFT may not use (9 atoms): 15 s on 4 vCPUs (Intel Xeon).", "r²SCAN+U+rVV10 single point, 5 runs (9 atoms): from 16 s (48 k-points, light settings) to 27 s (36 k-points, spin-polarised) on 4 vCPUs (Intel Xeon), summing to 98 s.", "r²SCAN+U+rVV10 single point, 10 runs (spin-polarised): from 6 s (18 atoms, 24 k-points, light settings) to 23 s (9 atoms, 192 k-points) on 16 vCPUs, summing to 2.1 min.", "r²SCAN+U+rVV10 search for the lowest filling of the orbitals, 2 runs (spin-polarised, light settings): 67 s (18 atoms, 4 k-points) and 2.6 min (9 atoms, 2×2×2 k-mesh) on 4 vCPUs (Intel Xeon).", "r²SCAN+U+rVV10 relaxation (9 atoms, 4×4×4 k-mesh, spin-polarised, 6 steps): 24 s on 16 vCPUs (Intel Xeon).", "r²SCAN+U+rVV10 single point with band energies, 2 runs (18 atoms, 72 k-points, spin-polarised): 12 s (bands at 29 k-points) and 28 s (bands at 88 k-points) on 16 vCPUs (AMD EPYC).", "Together these used 73 vCPU-minutes."]}}